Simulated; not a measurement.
{"conductor": "RhAl (CsCl type)", "boundary": "Σ3 (44-5)/(-2-27)[1-10] asymmetric tilt boundary", "disorientation_deg": 60.0, "series": ["The resistance of grain boundaries in RhAl (CsCl type): the misorientation of the (111) twin, on other planes through [1-10]", "The resistance of the Σ3 (44-5)/(-2-27)[1-10] asymmetric tilt boundary in cubic conductors"], "method": "Landauer transmission at zero bias between two semi-infinite perfect crystals, from plane-wave PAW DFT in our DFT code, in r²SCAN, PBEsol and LAK (the meta-GGA of Lebeda, Aschebrock and Kümmel), all on one structure. The junction's potential comes from a slab of 249 atoms, with about 15 Å or more of each crystal, k-points that span 57 Å or more, Fermi–Dirac occupations at 300 K and no search for lower electronic states. Each crystal's potential comes from a bulk run of its own. The plane waves fade out smoothly around 450 eV in r²SCAN, 360 eV in PBEsol and 570 eV in LAK. The conductance per area, G, is averaged over the electrons' energies at 300 K, with the atoms at rest, and is summed over 479 inequivalent k-points in r²SCAN, which the program refined. With G₁ and G₂ the perfect crystals' ballistic conductances, the specific resistance is 1/G − (1/G₁ + 1/G₂)/2, a formula that takes the arriving electrons' directions to be randomised. 1 fΩ m² is 10⁻¹⁵ Ω m². In r²SCAN, PBEsol and LAK we left out the program's second self-consistent run, at 300 K and on refined k-points.", "structure_found_by": "The clean boundary is flat, ordered and at 0 K. 2,272 trials on interatomic potentials, ranked by the learned potential PET-MAD, proposed its forms, at the crystal's own composition. r²SCAN relaxed the best in a periodic bicrystal, whose boundaries are about 13 Å apart, and this is the lowest that ended soundly, or the simplest that ties with it. It was then set between two perfect crystals at r²SCAN's lattice, which were held at the offset of that bicrystal's grains, and r²SCAN relaxed the 20 Å between them again, in a slab with about 7 Å or more of each.", "tests": "On 15 ordered grain boundaries in 11 conductors, 25 Å of each crystal in the slab changed the resistance by at most 0.5%. Relaxing a region about 10 Å thicker around each of those boundaries changed its resistance by at most 2%. As a second code, SIESTA with TBtrans repeated 200 of our smaller ordered boundaries in PBEsol, on the same structures and by the same formula. Of those, 95 had a guest, and 183 were drawn at random. It gave no result on 2 more. Our DFT code's whole resistance differed from SIESTA's by a median 1.3%, and by at most 20%.", "lab_check": "We found no usable measurement of the resistance of a boundary or fault in such a compound. On elemental metals' clean boundaries this method missed its lab check, as in earlier studies, since real polycrystals resisted up to several times as much.", "doubts": ["Some of these results are doubtful; see the notes after them."], "results": {"r²SCAN": {"specific_resistance_fOhm_m2": 4.25, "conductance_per_fOhm_m2": 0.1525, "perfect_crystal's_ballistic_conductance_per_fOhm_m2": {"lower grain": 0.42, "upper grain": 0.446}, "percent_of_channels_reflected": {"lower grain": 63.7, "upper grain": 65.8}, "percent_that_must_reflect_for_want_of_a_channel_at_the_same_wavevector_of_this_cell": {"lower grain": 5.0, "upper grain": 10.0}, "program's_estimate_of_the_k_sum's_error_in_the_conductance_percent": 0.7}, "PBEsol": {"specific_resistance_fOhm_m2": 4.1, "conductance_per_fOhm_m2": 0.1571, "perfect_crystal's_ballistic_conductance_per_fOhm_m2": {"lower grain": 0.43, "upper grain": 0.456}, "percent_of_channels_reflected": {"lower grain": 63.5, "upper grain": 65.5}, "percent_that_must_reflect_for_want_of_a_channel_at_the_same_wavevector_of_this_cell": {"lower grain": 5.0, "upper grain": 10.0}, "program's_estimate_of_the_k_sum's_error_in_the_conductance_percent": 0.7}, "LAK": {"specific_resistance_fOhm_m2": 4.5, "conductance_per_fOhm_m2": 0.1452, "perfect_crystal's_ballistic_conductance_per_fOhm_m2": {"lower grain": 0.407, "upper grain": 0.432}, "percent_of_channels_reflected": {"lower grain": 64.3, "upper grain": 66.4}, "percent_that_must_reflect_for_want_of_a_channel_at_the_same_wavevector_of_this_cell": {"lower grain": 5.0, "upper grain": 10.0}, "program's_estimate_of_the_k_sum's_error_in_the_conductance_percent": 0.7}}, "range_across_methods_as_percent_of_their_mean": 9.2, "resistivity_that_one_such_boundary_across_a_line_every_10_nm_would_add_uOhm_cm": {"r²SCAN": 42.5, "PBEsol": 41.0, "LAK": 45.0}, "copper_calculated_likewise": {"boundary": "Σ5 (210)[001] symmetric tilt boundary", "specific_resistance_fOhm_m2": {"r²SCAN": 0.142, "PBEsol": 0.14, "LAK": 0.146}, "this_boundary's_over_that": {"r²SCAN": 30, "PBEsol": 29, "LAK": 31}}, "the_boundary": {"about": "In r²SCAN, for the clean boundary in the periodic bicrystal. A bond joins unlike atoms within 3.22 Å. An atom is disturbed if its neighbours lie, as a root mean square, over a tenth of the shortest bond from their places in either grain.", "lattice_constants_A": [2.979, 2.979, 2.979], "energy_J_m2": 1.049, "excess_volume_A3_per_A2": 0.4, "repeat's_area_A2": 67.0, "the_boundary's_plane_is": "no mirror or glide plane", "disturbed_atoms_per_nm2": 34.3, "net_bonds_missing_per_nm2": 14.9, "shortest_distances_A": {"bicrystal": {"Al–Al": 2.65, "Al–Rh": 2.45, "Rh–Rh": 2.73}, "bulk": {"Al–Al": 2.98, "Al–Rh": 2.58, "Rh–Rh": 2.98}}}, "its_electrons": {"method": "r²SCAN", "percent_reflected_at_0.15_eV_below_the_Fermi_level_at_it_and_0.15_eV_above": [67, 64, 67], "least_and_most_Bader_charge_e": {"between_the_crystals": {"Rh": [-2.9, -1.49], "Al": [1.87, 2.16]}, "in_the_lower_crystal": {"Rh": -2.15, "Al": 2.15}}}, "structure": {"repeat_in_the_plane_A": [[4.2123, 0.0, 0.0], [-2.1061, 15.9011, 0.0]], "lower_crystal": {"fills_the_heights_below_A": 4.115, "vectors_A": [[4.2123, 0.0, 0.0], [2.1061, 15.9011, 0.0], [2.1061, 3.6266, 0.3945]], "atoms_A": [["Rh", 2.106, 18.412, 6.581], ["Al", 2.106, 15.901, 7.173]]}, "atoms_between_A": [["Rh", 0.0, 12.555, 4.221], ["Al", 2.106, 6.419, 4.401], ["Rh", 0.0, 0.279, 4.609], ["Al", 0.0, 10.052, 4.808], ["Rh", 2.106, 3.907, 4.992], ["Al", 2.106, 13.671, 5.204], ["Rh", 0.0, 7.541, 5.388], ["Al", 2.106, 1.393, 5.585], ["Rh", 2.106, 11.165, 5.797], ["Al", 0.0, 5.027, 5.977], ["Rh", 0.0, 14.787, 6.184], ["Al", 2.106, 8.662, 6.378], ["Rh", 0.0, 2.513, 6.562], ["Al", 0.0, 12.283, 6.8], ["Rh", 2.106, 6.136, 6.945], ["Al", 0.0, -0.001, 7.187], ["Rh", 0.0, 9.781, 7.369], ["Al", 2.106, 3.63, 7.546], ["Rh", 2.106, 13.399, 7.766], ["Al", 0.0, 7.266, 7.949], ["Rh", 2.106, 1.123, 8.127], ["Al", 2.106, 10.896, 8.398], ["Rh", 0.0, 4.748, 8.517], ["Al", 0.0, 14.521, 8.768], ["Rh", 2.106, 8.365, 8.895], ["Al", 0.0, 2.231, 9.137], ["Rh", 0.0, 12.025, 9.344], ["Al", 2.106, 5.869, 9.514], ["Rh", 2.106, 15.647, 9.718], ["Al", 0.0, 9.533, 9.961], ["Rh", 2.106, 3.344, 10.063], ["Al", 2.106, 13.121, 10.425], ["Rh", 0.0, 7.006, 10.48], ["Al", 2.106, 0.838, 10.728], ["Rh", 2.106, 10.65, 10.879], ["Al", 0.0, 4.476, 11.11], ["Rh", 0.0, 14.265, 11.261], ["Al", 2.106, 8.128, 11.453], ["Rh", 0.0, 1.98, 11.677], ["Rh", 2.106, 5.588, 11.971], ["Al", 0.0, 11.857, 12.007], ["Al", 2.106, 15.052, 12.497], ["Rh", 0.0, 9.347, 12.484], ["Al", 2.106, 3.053, 12.628], ["Al", 0.0, 6.872, 13.072], ["Rh", 2.106, 0.506, 13.166], ["Rh", 0.0, 4.39, 13.682], ["Al", 2.106, 9.138, 13.9], ["Rh", 0.0, 13.496, 14.018], ["Al", 0.0, 1.884, 14.242], ["Rh", 2.106, 6.471, 14.555], ["Al", 0.0, 10.997, 14.548], ["Rh", 2.106, 15.44, 14.957], ["Al", 2.106, 3.986, 15.139], ["Al", 2.106, 12.871, 15.209], ["Rh", 0.0, 8.433, 15.255], ["Rh", 2.106, 1.472, 15.75], ["Al", 0.0, 5.901, 15.842], ["Rh", 2.106, 10.399, 16.049], ["Al", 0.0, 14.841, 16.167], ["Rh", 0.0, 3.404, 16.485], ["Al", 2.106, 7.888, 16.624], ["Rh", 0.0, 12.338, 16.781], ["Al", 0.0, 0.885, 17.057], ["Rh", 2.106, 5.367, 17.295], ["Al", 0.0, 9.83, 17.391], ["Rh", 2.106, 14.26, 17.63], ["Al", 2.106, 2.841, 17.842], ["Rh", 0.0, 7.316, 18.031], ["Al", 2.106, 11.784, 18.171], ["Rh", 2.106, 0.319, 18.457], ["Al", 0.0, 4.791, 18.623], ["Rh", 2.106, 9.258, 18.825], ["Al", 0.0, 13.71, 18.963], ["Rh", 0.0, 2.275, 19.237], ["Al", 2.106, 6.757, 19.414], ["Rh", 0.0, 11.209, 19.575], ["Al", 2.106, 15.645, 19.787], ["Rh", 2.106, 4.228, 20.02], ["Al", 0.0, 8.701, 20.185], ["Rh", 2.106, 13.144, 20.388], ["Al", 2.106, 1.707, 20.596], ["Rh", 0.0, 6.186, 20.793], ["Al", 2.106, 10.647, 20.967], ["Rh", 0.0, 15.092, 21.188], ["Al", 0.0, 3.667, 21.386], ["Rh", 2.106, 8.134, 21.586], ["Al", 0.0, 12.59, 21.757], ["Rh", 0.0, 1.146, 21.977], ["Al", 2.106, 5.62, 22.17], ["Rh", 0.0, 10.087, 22.353], ["Al", 2.106, 14.535, 22.559], ["Rh", 2.106, 3.103, 22.763], ["Al", 0.0, 7.574, 22.96], ["Rh", 2.106, 12.027, 23.15], ["Al", 2.106, 0.586, 23.353], ["Rh", 0.0, 5.058, 23.549]], "upper_crystal": {"fills_the_heights_above_A": 23.649, "vectors_A": [[-4.2123, 0.0, 0.0], [2.1061, -15.9011, 0.0], [2.1061, -6.9742, 0.3945]], "atoms_A": [["Rh", 0.0, 20.115, 20.0], ["Al", 0.0, 17.604, 20.591]]}}, "notes_on_the_results": {"doubts": ["In r²SCAN, PBEsol and LAK: a crystal's potential in the slab strays from its bulk's by over 0.15 eV somewhere, so the slab may be too short."]}, "run_times": ["r²SCAN relaxation between two leads, in our DFT code (167 atoms): 418 s on 32 vCPUs (Intel Xeon).", "r²SCAN transmission in our DFT code (249 atoms): 3,709 s on 32 vCPUs (AMD EPYC).", "PBEsol transmission in our DFT code (249 atoms): 4,587 s on 32 vCPUs (Intel Xeon).", "LAK transmission in our DFT code, in which at least one calculation stopped for want of memory (249 atoms): 1,442 s on 32 vCPUs (AMD EPYC 9755).", "LAK transmission in our DFT code (249 atoms): 390 s on one H100."]}